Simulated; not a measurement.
{"series": "A surface atom takes its neighbour's end group and leaves with two (the surface: Si₀.₅Ge₀.₅(100)-(2×1), with one X on each dimer atom; the site: atom 52, (*Ge)₂(*SiX)GeX; the atom's end groups: X; the atom's bonds to the solid: 3; the group that moves: X)", "what_changes": "the halogen X", "about": "These values are gathered from the members' own records, and the series may have further members that aren't given here. A pair of members is compared in the methods that have both. The methods disagree on it if two put it in opposite orders, each by more than any stated margin, and it's otherwise too close to tell if one is within that margin. Signs are counted likewise. A percentage is null where the mean size is within the margin. Agreement between methods doesn't show that they're right.", "quantities": [{"quantity": "the largest rise on the whole way from the reactants to the products, any desorption included, in eV", "methods_and_checks": ["Plane-wave PAW DFT on slabs in the DFT code, with no zero-point terms. A learned potential proposed the structures, r²SCAN+rVV10 converged them, and any other method is a single point on those. Against seven measured activation energies of eliminations from silanes, halodisilanes and germanes in the gas, r²SCAN+rVV10 with zero-point terms was off by 0.18 eV on average (8%), and missed our mark on the changes between like reactions (0.28 eV off, or about 100% of their mean size). On those molecules ωB97M-V (7%) and CCSD(T) (5%) met our marks. Taking SiF₂, SiCl₂, GeCl₂ or GeBr₂ out of a whole dimer on a perfect (100) terrace needed about twice the energy that their measured desorption temperatures imply (2.1 eV or 93% more, for an assumed prefactor of 10¹⁴ per second), which missed our mark, so a real face probably loses them by another route. RPBE has no dispersion term, so can put a state that dispersion binds, as it does a large adsorbed molecule, far too high. The methods' agreement is therefore also counted without it."], "members": [{"member": "F", "note": "Its own record lists a doubt.", "r²SCAN+rVV10": 4.56, "HSE06-D3(BJ)": 4.62, "rev-vdW-DF2": 3.57, "RPBE": 3.77}, {"member": "Cl", "note": "No saddle was found. Its own record lists a doubt.", "r²SCAN+rVV10": 4.74, "HSE06-D3(BJ)": 4.97, "rev-vdW-DF2": 3.8, "RPBE": 2.92}], "agreement": {"margin": 0.03, "all methods but RPBE": {"on_each_member's_sign": {"agree": 2, "disagree": 0}, "on_each_pair's_order": {"agree": 1, "disagree": 0}}, "all methods": {"on_each_member's_sign": {"agree": 2, "disagree": 0}, "on_each_pair's_order": {"agree": 0, "disagree": 1}}, "HSE06-D3(BJ) against r²SCAN+rVV10": {"on_each_member's_sign": {"agree": 2, "disagree": 0}, "on_each_pair's_order": {"agree": 1, "disagree": 0}, "mean_difference": 0.145, "mean_absolute_difference_as_percent_of_the_mean_size": 3.1, "mean_absolute_difference_in_changes_between_members_as_percent_of_their_mean_size": 94.4}, "rev-vdW-DF2 against r²SCAN+rVV10": {"on_each_member's_sign": {"agree": 2, "disagree": 0}, "on_each_pair's_order": {"agree": 1, "disagree": 0}, "mean_difference": -0.965, "mean_absolute_difference_as_percent_of_the_mean_size": 20.8, "mean_absolute_difference_in_changes_between_members_as_percent_of_their_mean_size": 27.8}, "RPBE against r²SCAN+rVV10": {"on_each_member's_sign": {"agree": 2, "disagree": 0}, "on_each_pair's_order": {"agree": 0, "disagree": 1}, "mean_difference": -1.3, "mean_absolute_difference_as_percent_of_the_mean_size": 28.1, "mean_absolute_difference_in_changes_between_members_as_percent_of_their_mean_size": 572.2}}}, {"quantity": "the reaction energy, in eV", "methods_and_checks": ["Plane-wave PAW DFT on slabs in the DFT code, with no zero-point terms. A learned potential proposed the structures, r²SCAN+rVV10 converged them, and any other method is a single point on those. Against seven measured activation energies of eliminations from silanes, halodisilanes and germanes in the gas, r²SCAN+rVV10 with zero-point terms was off by 0.18 eV on average (8%), and missed our mark on the changes between like reactions (0.28 eV off, or about 100% of their mean size). On those molecules ωB97M-V (7%) and CCSD(T) (5%) met our marks. Taking SiF₂, SiCl₂, GeCl₂ or GeBr₂ out of a whole dimer on a perfect (100) terrace needed about twice the energy that their measured desorption temperatures imply (2.1 eV or 93% more, for an assumed prefactor of 10¹⁴ per second), which missed our mark, so a real face probably loses them by another route. RPBE has no dispersion term, so can put a state that dispersion binds, as it does a large adsorbed molecule, far too high. The methods' agreement is therefore also counted without it."], "members": [{"member": "F", "note": "Its own record lists a doubt.", "r²SCAN+rVV10": 4.56, "HSE06-D3(BJ)": 4.62, "rev-vdW-DF2": 3.57, "RPBE": 3.05}, {"member": "Cl", "note": "Its own record lists a doubt.", "r²SCAN+rVV10": 4.74, "HSE06-D3(BJ)": 4.97, "rev-vdW-DF2": 3.8, "RPBE": 2.92}], "agreement": {"margin": 0.03, "all methods but RPBE": {"on_each_member's_sign": {"agree": 2, "disagree": 0}, "on_each_pair's_order": {"agree": 1, "disagree": 0}}, "all methods": {"on_each_member's_sign": {"agree": 2, "disagree": 0}, "on_each_pair's_order": {"agree": 0, "disagree": 1}}, "HSE06-D3(BJ) against r²SCAN+rVV10": {"on_each_member's_sign": {"agree": 2, "disagree": 0}, "on_each_pair's_order": {"agree": 1, "disagree": 0}, "mean_difference": 0.145, "mean_absolute_difference_as_percent_of_the_mean_size": 3.1, "mean_absolute_difference_in_changes_between_members_as_percent_of_their_mean_size": 94.4}, "rev-vdW-DF2 against r²SCAN+rVV10": {"on_each_member's_sign": {"agree": 2, "disagree": 0}, "on_each_pair's_order": {"agree": 1, "disagree": 0}, "mean_difference": -0.965, "mean_absolute_difference_as_percent_of_the_mean_size": 20.8, "mean_absolute_difference_in_changes_between_members_as_percent_of_their_mean_size": 27.8}, "RPBE against r²SCAN+rVV10": {"on_each_member's_sign": {"agree": 2, "disagree": 0}, "on_each_pair's_order": {"agree": 0, "disagree": 1}, "mean_difference": -1.67, "mean_absolute_difference_as_percent_of_the_mean_size": 35.8, "mean_absolute_difference_in_changes_between_members_as_percent_of_their_mean_size": 172.2}}}]}